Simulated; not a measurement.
{"formula": "PdSO4", "space_group": "C2/c", "property": "point defect", "of": {"defect": "O vacancy", "site": ["O", "8f", 0.1682, 0.0577, 0.7856]}, "method": {"name": "HSE06 supercell at one k-point, with the atoms held where r²SCAN left them after a search in PBEsol, and corrected for its size", "program": "VASP 6.6.1, with our DFT code for the band gap and the permittivities, and pydefect 0.10.1 for the correction", "known_error": "Seven anion vacancies' levels were 0.5 eV from measured ones on average."}, "notes": ["VASP then ran HSE06 on one of the defect's structures and on the perfect cell, with the atoms held. Those are the states that were stable in r²SCAN or might become so, and the hybrid hasn't tested any other charge. The valence-band top is the perfect cell's highest level, moved by r²SCAN's step from its k-point to the true top, and the gap of 3.2 eV is HSE06's by our DFT code.", "In such a compound of Pd, HSE06's gap may be too wide as well as too narrow, and the levels' depths err with it.", "The remaining notes are on the crystal's structure and ground state.", "In our tests on compounds of Rh, Ir, Pd, Pt or Au with oxygen or a halogen, the gap in r²SCAN was typically 30 to 50% narrower than HSE06's, which may itself be too wide."], "caution": "Some of these results are doubtful; see the notes after them.", "values": {"host_band_gap_eV": 3.15, "stable_charges": [0], "further_charges_may_be_stable": true, "transition_levels": []}, "structure": {"cell": {"a": 7.471, "b": 6.02, "c": 7.691, "beta": 99.67}, "sites": [["Pd", "4c", 0.25, 0.25, 0], ["S", "4e", 0, 0.0779, 0.25], ["O", "8f", 0.0135, 0.2173, 0.0932], ["O", "8f", 0.1682, 0.0577, 0.7856]], "relaxed_in": "r²SCAN", "starting_structure": "a calculated one from the Materials Project"}, "ground_state": {"method": "r²SCAN", "program": "our DFT code", "energy_above_hull_meV_per_atom": 9, "magnetic_order": "none"}, "notes_on_the_results": {"notes": ["Charges from +2 to −2 were calculated, in a supercell of 48 atoms whose images lie 9.6 Å apart. There, at one mean-value k-point, away from Γ, VASP relaxed eight defect structures with PBEsol, and then, with r²SCAN, the best at each charge that the defect held. A relaxation stops, often at its first step in the second functional, once it is predicted to gain under 4 meV more in the first or 8 meV in the second, and that gain is counted. One that runs out of steps may have up to 50 meV left. The size correction (after Kumagai and Oba) uses a static permittivity of 5.1 to 6.4 by axis. Of two sites it is on the one that is lowest at a charge of +2, by 0.65 eV in PBEsol. Its other charges were started only there, and on another site its levels may differ.", "The defect is neutral at every Fermi level, with no level found in the gap. No positive state was found to be stable in the gap. No negative state was found to be stable in the gap.", "Counting from the valence-band top, the study from r²SCAN's energies, in the same gap, has no level in the gap.", "At a charge of 0, its nearest S (at first 1.48 Å away) moves about 0.3 Å inwards.", "The study in r²SCAN has these doubts, which the hybrid hasn't tested. At a charge of +2, the S that has lost its O may regain a fourth bond by sharing an anion from nearby. Two thirds of such vacancies relaxed to that form in our runs, but no starting structure had it, and this one may have missed it. Of eight that missed it and were repeated in a larger supercell, two reached it there, in zircon-type YVO₄ and ScVO₄, and their energies fell by 1.7 and 1.0 eV. So here the energy at +2 may be too high, and a level too low or missing.", "The remaining notes are on the crystal's structure and ground state.", "The crystal lies 9 meV per atom above another structure of this formula, one from OQMD in space group P4_2/m."]}, "run_times": {"this_property": ["Our DFT code, r²SCAN single point (12 atoms, 63 k-points): 6 s on 4 vCPUs (Intel Xeon Platinum 8488C).", "Our DFT code, HSE06 single point (12 atoms, 108 k-points): 41 s on 16 vCPUs (Intel Xeon).", "Our DFT code, r²SCAN single point with band energies (12 atoms, 108 k-points, bands at 4 k-points): 6 s on 4 vCPUs (AMD EPYC 9R45).", "Our DFT code, r²SCAN DFPT Γ-point phonons, permittivity and Born charges with their ground state (12 atoms, 147 k-points, further k-points of its own for the field's response): 6.8 min on 4 vCPUs (AMD EPYC 7R43).", "pydefect, finite-size charge corrections, 7 runs: 2 to 3 s each on 4 vCPUs, summing to 18 s.", "Its runs, timed or not, include those on the perfect crystal, and the semilocal search for the defect's structures."]}}